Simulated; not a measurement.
{"formula": "TcO3F", "space_group": "P2_1/c", "property": "band gap", "method": {"name": "HSE06, without phonons or spin–orbit coupling, but for the values that name the coupling", "program": "dft", "known_error": "In our tests on 25 oxides of early transition metals to which it gave 2 to 4 eV, HSE06 missed the measured gap, mostly an edge of absorption, by 0.4 eV on average, and was usually too wide."}, "notes": ["HSE06's band edges were sought on its k-mesh, at points where the ground state's bands lie at or near their edges, and where its own levels pointed to a narrower gap. So a place that symmetry doesn't fix is usually taken from those bands, and is only rough.", "Coordinates of k are in the reciprocal axes of the conventional cell."], "structure": {"cell": {"a": 5.683, "b": 4.994, "c": 9.182, "beta": 93.9}, "sites": [["Tc", "4e", 0.1785, 0.0761, 0.3603], ["O", "4e", 0.0408, 0.215, 0.2049], ["O", "4e", 0.2923, 0.1607, 0.9512], ["O", "4e", 0.4092, 0.5928, 0.8053], ["F", "4e", 0.1579, 0.6388, 0.0455]], "relaxed_in": "r²SCAN+rVV10", "starting_structure": "a measured one from the Crystallography Open Database"}, "values": {"band_gap_eV": 3.88, "gap_type": "indirect", "valence_top_at": "near k = (0, 0.13, 0)", "conduction_bottom_at": "near k = (0.4, 0, 0.35)", "least_direct_gap_eV": 3.98, "least_direct_gap_at": "near k = (0, 0.13, 0)", "band_gap_with_spin_orbit_eV": 3.87}, "ground_state": {"method": "r²SCAN+rVV10", "program": "dft", "energy_above_hull_meV_per_atom": 0, "band_gap_eV": 2.88, "magnetic_order": "none"}, "notes_on_the_results": {"notes": ["The gap with spin–orbit coupling is HSE06's, less the 0.01 eV that the coupling takes from the gap in r²SCAN on this structure."]}, "run_times": {"this_property": ["HSE06 single point with band energies (20 atoms, 36 k-points, bands at 8 k-points): 54 s on 16 vCPUs (AMD EPYC).", "r²SCAN single point (20 atoms, 36 k-points): 8 s on 4 vCPUs (AMD EPYC).", "r²SCAN single point (20 atoms, 150 k-points): 10 s on 16 vCPUs (AMD EPYC).", "r²SCAN single point with band energies, 2 runs (20 atoms, 36 k-points): 6 s (bands at 40 k-points) and 8 s (bands at 92 k-points) on 16 vCPUs (AMD EPYC).", "r²SCAN single point with band energies (20 atoms, 36 k-points, bands at 25 k-points): 17 s on 4 vCPUs (AMD EPYC).", "r²SCAN+SOC single point with band energies (20 atoms, 36 k-points, with a search for the band edges over many further k-points): 17 s on 16 vCPUs (AMD EPYC).", "Together these used 27 vCPU-minutes.", "Of these, the runs added for a study of the band edges with spin–orbit coupling (methods run: r²SCAN, r²SCAN+SOC) used 13 vCPU-minutes.", "A calculation may also rest on runs that weren't added for it."]}}